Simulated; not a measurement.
{"formula": "UHg2", "space_group": "P6/mmm", "property": "Bader charges", "method": {"name": "r²SCAN, with Bader's analysis of the density", "program": "our DFT code", "known_error": "In our tests on over 100 crystals, our DFT code's and VASP's mean charges of an element differed by 0.01 e in the median, and by about 0.3 e at most, in perchlorates, where our DFT code's match a calculation with all the electrons."}, "notes": ["A Bader charge is not an oxidation state: in a salt it's usually smaller, and in an alloy it also counts how the atoms share the space.", "Our own script averages the atoms' charges, and gives any maximum of the density on a bond between two like atoms of a non-metal or metalloid to those atoms.", "Electrons between the atoms, as in an electride, count as an atom's unless the density has a maximum there.", "The values leave out spin–orbit coupling.", "The remaining notes are on the crystal's structure and ground state.", "A partly filled 5f shell has several states in r²SCAN, and a calculation can end in one that is up to 0.1 eV per atom above the lowest, with another gap and another ranking of the magnetic orders. In our tests, r²SCAN's volumes for metals with moments on uranium ran from 4% too small to 7% too large.", "DFT can miss strong correlation in the 5f bands of uranium, so the real states at the Fermi level may be quite different.", "r²SCAN can give a metal moments that are too large, or that the real one lacks, and can choose the wrong order."], "caution": "The crystal's structure or ground state is in some doubt; see the notes after the results.", "structure": {"cell": {"a": 5.084, "c": 3.196}, "sites": [["U", "1a", 0, 0, 0], ["Hg", "2d", "1/3", "2/3", 0.5]], "relaxed_in": "r²SCAN", "starting_structure": "a measured one from the Crystallography Open Database"}, "values": {"mean_charges_e": {"U": 1.21, "Hg": -0.61}, "mean_basin_volumes_Å3": {"U": 23.1, "Hg": 24.2}}, "ground_state": {"method": "r²SCAN", "program": "our DFT code", "energy_above_hull_meV_per_atom": 0, "magnetic_order": "antiferromagnetic"}, "notes_on_the_results": {"notes": ["The remaining notes are on the crystal's structure and ground state.", "The ground state's moments on uranium are the spins alone, without the orbital moments that spin–orbit coupling brings. The real moments on uranium, and their order, may be quite different, and in many such metals they vanish.", "In its magnetic order, a distortion strains the crystal by up to 0.8%, which is averaged out in the structure that is given."]}, "run_times": {"this_property": ["Our DFT code, r²SCAN single point with Bader charges (12 atoms, 300 k-points, spin-polarised): 7.5 min on 32 vCPUs (AMD EPYC)."]}}